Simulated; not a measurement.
{"formula": "CsYVCl6", "space_group": "P312", "property": "orbital make-up of the electronic states", "method": {"name": "r²SCAN+U+rVV10 (U = 1 eV on V), with Löwdin's projections of the states", "program": "our DFT code", "known_error": "In our tests on eleven compounds of Cr to Ni, VASP's U, which acts on other orbitals than our DFT code's, gave the d states 1 to 9 points more of the valence edge, in one made the lowest empty state another band's, and moved the d states' centre up by up to 0.4 eV and the anion's p down by up to 0.6 in the five where those were compared, while another choice of orbitals often changes a share by 10 to 60% of itself."}, "notes": ["Our DFT code projects the states on free atoms' orbitals, made orthogonal by Löwdin's method, and our own script averages over energy, so counts and shares are approximate.", "A shell's centre is the mean energy of the middle 80% of its filled states, over all its element's atoms, and its marks are the means around their 10% and 90% points. Its count includes its share of the bonds, so a formally empty shell has one too.", "Energies are from the valence-band top, and states are counted down to −17 eV. A shell may have gaps between its marks, so its centre is a mean and needn't be a level. Weight in a distant band can pull a mark far out, and the centre too.", "The U lowers the filled states of the shell that it acts on and raises the empty ones, so these figures depend on its size.", "The shares of the highest filled and the lowest empty state are means over any states that are degenerate with them. Those within 0.3 eV can differ, since a flatter band nearby can outweigh that state.", "The rest of the states lies in shells that aren't named, such as most elements' outer s, or in no orbital, as between the atoms. Most metals' empty p shells aren't projected on, so their neighbours' counts and shares take in part of that weight.", "The empty d shell of Cs isn't projected on, so the other atoms' shares take in part of that weight.", "The d shell of Y is wide enough to take in part of the neighbours' states, so its weight in the filled states can be too high.", "These states are calculated without spin–orbit coupling, which would split Cs 5p.", "The remaining notes are on the crystal's structure and ground state.", "In our tests on five chlorides and bromides, the gap in r²SCAN with a U was up to 1.5 eV too narrow.", "r²SCAN+U+rVV10 can choose the wrong magnetic order, or give one to a crystal that really has none."], "caution": "The crystal's structure or ground state is in some doubt; see the notes after the results.", "structure": {"cell": {"a": 6.61, "c": 7.81}, "sites": [["Cs", "1a", 0, 0, 0], ["Y", "1d", "1/3", "2/3", 0.5], ["V", "1f", "2/3", "1/3", 0.5], ["Cl", "6l", 0.3721, 0.0154, 0.3115]], "relaxed_in": "r²SCAN+U+rVV10 (U = 1 eV on V)", "starting_structure": "a calculated one from the Alexandria database"}, "values": {"filled_shells": {"Cs 5p": {"electrons_per_atom": 6.0, "centre_eV": -7.99, "lower_mark_eV": -8.0, "upper_mark_eV": -7.7}, "Y 4d": {"electrons_per_atom": 1.6, "centre_eV": null, "lower_mark_eV": null, "upper_mark_eV": -3.0}, "V 3d": {"electrons_per_atom": 3.6, "centre_eV": -0.83, "lower_mark_eV": -4.1, "upper_mark_eV": 0.0}, "Cl 3p": {"electrons_per_atom": 5.5, "centre_eV": -3.46, "lower_mark_eV": -4.5, "upper_mark_eV": -2.6}}, "shares_within_0.3_eV_of_the_valence_band_top_percent": {"V 3d": 87, "Cl 3p": 11, "Y 4d": 1, "the rest": 1}, "shares_within_0.3_eV_of_the_conduction_band_bottom_percent": {"Y 4d": 54, "V 3d": 29, "Cl 3p": 9, "the rest": 8}, "shares_of_the_highest_filled_state_percent": {"V 3d": 86, "Cl 3p": 13, "the rest": 1}, "shares_of_the_lowest_empty_state_percent": {"V 3d": 55, "Y 4d": 30, "Cl 3p": 8, "the rest": 7}, "other_spins_edge_below_the_valence_band_top_eV": 2.44, "other_spins_edge_above_the_conduction_band_bottom_eV": 0.0, "top_and_bottom_have_opposite_spins": false}, "ground_state": {"method": "r²SCAN+U+rVV10", "program": "our DFT code", "energy_above_hull_meV_per_atom": 52, "magnetic_order": "ferromagnetic", "kind_of_order_is_decided_in_this_method": false}, "notes_on_the_results": {"notes": ["Part of Y 4d lies far down, among the s bands, which pull its lower mark down to −15.6 eV, and can pull its centre too, which comes out at −5.52 eV, so neither is given as a value.", "The highest energy at which Cs 5p holds most of the states is −7.94 eV, and the next band begins 2.85 eV above that.", "The remaining notes are on the crystal's structure and ground state.", "The magnetic order is undecided, since the lowest states are too close to rank with confidence."]}, "run_times": {"this_property": ["Our DFT code, r²SCAN+U+rVV10 single point with density of states (9 atoms, 100 k-points, 700-point k-mesh for the density of states, spin-polarised): 27 s on 16 vCPUs (AMD EPYC)."]}}